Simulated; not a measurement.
{"formula": "Gd4TiO4Se4", "space_group": "C2/m", "property": "electric field gradients and quadrupole couplings", "method": {"name": "r²SCAN", "program": "dft", "known_error": "In our tests on 74 crystals, none a known magnet or with a U, 83 quadrupole couplings lay typically 10% from the measured ones, but small ones can be far off, and in four salts with nearly degenerate d orbitals Fe's Mössbauer splittings were mostly 1.6 to 3 times too large."}, "notes": ["The gradients are for atoms at rest. Vzz is the tensor's principal value of largest size. A coupling is the size of eQVzz/h, for the isotope's tabulated quadrupole moment Q (Stone, IAEA, INDC(NDS)-0833, 2021). A site's number counts its element's sites in the structure's order.", "Spin–orbit coupling is left out, which can move the gradients at and beside Gd. In our tests it moved some heavy elements' by next to nothing, and Bi's in Bi₂Se₃ by over half.", "The gradient at Gd1 and Gd2 is less sure than the known error says: in our tests on three metals, Gd's was 0.4 to 1.6 times the measured one.", "The gradients are those of the magnetic state, whose order, uneven filling of the orbitals or slight distortion can give a site a gradient or an asymmetry that the structure's symmetry forbids. Where it makes a site's atoms differ, the largest is given. An NQR line leaves out the hyperfine field of that order, which would split it.", "The remaining notes are on the crystal's structure and ground state.", "r²SCAN can choose the wrong magnetic order, or give one to a crystal that really has none."], "caution": "Some of these results are doubtful; see the notes after them.", "values": {"sites": {"Gd1": {"Vzz_1e21_V_per_m2": 10.3, "asymmetry": 0.98, "isotope": "155Gd", "quadrupole_coupling_size_MHz": 317, "highest_NQR_line_MHz": 182}, "Gd2": {"Vzz_1e21_V_per_m2": 16.5, "asymmetry": 0.14, "isotope": "155Gd", "quadrupole_coupling_size_MHz": 508, "highest_NQR_line_MHz": 255}, "Ti": {"Vzz_1e21_V_per_m2": -12.4, "asymmetry": 0.09, "Vzz_axis": "towards a neighbouring O", "isotope": "49Ti", "quadrupole_coupling_size_MHz": 74.3, "highest_NQR_line_MHz": 15.9}, "O1": {"Vzz_1e21_V_per_m2": -0.96, "asymmetry": 0.84, "isotope": "17O", "quadrupole_coupling_size_MHz": 0.592, "highest_NQR_line_MHz": 0.161}, "O2": {"Vzz_1e21_V_per_m2": 0.93, "asymmetry": 0.45, "isotope": "17O", "quadrupole_coupling_size_MHz": 0.573, "highest_NQR_line_MHz": 0.166}, "Se1": {"Vzz_1e21_V_per_m2": 2.87, "asymmetry": 0.38}, "Se2": {"Vzz_1e21_V_per_m2": -9.62, "asymmetry": 0.42}}}, "structure": {"cell": {"a": 15.881, "b": 3.761, "c": 9.699, "beta": 117.85}, "sites": [["Gd", "4i", 0.2233, 0, 0.3258], ["Gd", "4i", 0.475, 0, 0.6689], ["Ti", "2a", 0, 0, 0], ["O", "4i", 0.0517, 0, 0.2204], ["O", "4i", 0.3172, 0, 0.5901], ["Se", "4i", 0.116, 0, 0.6322], ["Se", "4i", 0.3793, 0, 0.984]], "relaxed_in": "r²SCAN", "starting_structure": "a measured one from the Crystallography Open Database"}, "ground_state": {"method": "r²SCAN", "program": "dft", "energy_above_hull_meV_per_atom": 0, "magnetic_order": "antiferromagnetic", "kind_of_order_is_decided_in_this_method": false}, "notes_on_the_results": {"notes": ["Where the asymmetry is near 1, Vzz's sign and axis say little.", "The remaining notes are on the crystal's structure and ground state.", "The magnetic order is undecided, since the lowest states are too close to rank with confidence.", "At its size, the gap in r²SCAN is typically 20 to 40% too narrow, by our tests, and can be under half the real one."]}, "run_times": {"this_property": ["r²SCAN single point with electric field gradients (26 atoms, 96 k-points, spin-polarised): 68 s on 16 vCPUs (AMD EPYC)."]}}